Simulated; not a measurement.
{"series": "Ions by the loss of OMe from Ti(OMe)ₙ, in the gas", "what_changes": "the number of OMe ligands, n", "about": "These values are gathered from the members' own records, and the series may have further members that aren't given here. A pair of members is compared in the methods that have both. The methods disagree on it if two put it in opposite orders, each by more than any stated margin, and it's otherwise too close to tell if one is within that margin. Signs are counted likewise. A percentage is null where the mean size is within the margin. Agreement between methods doesn't show that they're right.", "quantities": [{"quantity": "the threshold at 0 K of dissociative attachment, with the electron on what is lost, in eV", "methods_and_checks": ["A threshold is the least energy that an electron has to bring for the parts at rest, with no barrier or resonance calculated, and a negative one means that the step gives out energy. Single points in PySCF, in a triple-zeta basis with diffuse functions (quadruple zeta for CCSD(T)), on ωB97X-D3(BJ) structures, with a shared spin–orbit shift and, unless the value is vertical, zero-point energy. A member may never have been made. Each ion has the lowest form that any start reached. Other isomers weren't searched for, and may lie lower. Thresholds of attachment aren't checked against measurements."], "members": [{"member": "e⁻ + Ti(OMe) → Ti + OCH3⁻", "note": "The methods disagree on the spin of Ti(OMe): the doublet is lower in ωB97M-V, by up to 0.06 eV. The relaxed Ti(OMe) is taken as the quartet in every method. The methods disagree on the spin of Ti: the quintet is lower in r²SCAN-D4, by up to 0.37 eV. The relaxed Ti is taken as the triplet in every method.", "ωB97M-V": 2.33, "PBE0-D3(BJ)": 2.75, "r²SCAN-D4": 3.14, "B2GP-PLYP-D3(BJ)": 2.35, "CCSD(T)": 2.35}, {"member": "e⁻ + Ti(OMe)2 → Ti(OMe) + OCH3⁻", "note": "The methods disagree on the spin of Ti(OMe): the doublet is lower in ωB97M-V, by up to 0.06 eV. The relaxed Ti(OMe) is taken as the quartet in every method.", "ωB97M-V": 3.41, "PBE0-D3(BJ)": 3.39, "r²SCAN-D4": 3.45, "B2GP-PLYP-D3(BJ)": 3.63, "CCSD(T)": 3.73}, {"member": "e⁻ + Ti(OMe)3 → Ti(OMe)2 + OCH3⁻", "ωB97M-V": 3.08, "PBE0-D3(BJ)": 3.07, "r²SCAN-D4": 3.17, "B2GP-PLYP-D3(BJ)": 3.15, "CCSD(T)": 3.29}, {"member": "e⁻ + Ti(OMe)4 → Ti(OMe)3 + OCH3⁻", "ωB97M-V": 2.35, "PBE0-D3(BJ)": 2.43, "r²SCAN-D4": 2.66, "B2GP-PLYP-D3(BJ)": 2.62, "CCSD(T)": 2.62}], "agreement": {"margin": 0.05, "all methods": {"on_each_member's_sign": {"agree": 4, "disagree": 0}, "on_each_pair's_order": {"agree": 4, "disagree": 1, "too_close_to_tell": 1}}, "PBE0-D3(BJ) against ωB97M-V": {"on_each_member's_sign": {"agree": 4, "disagree": 0}, "on_each_pair's_order": {"agree": 5, "disagree": 0, "too_close_to_tell": 1}, "mean_difference": 0.117, "mean_absolute_difference_as_percent_of_the_mean_size": 4.7, "mean_absolute_difference_in_changes_between_members_as_percent_of_their_mean_size": 35.5}, "r²SCAN-D4 against ωB97M-V": {"on_each_member's_sign": {"agree": 4, "disagree": 0}, "on_each_pair's_order": {"agree": 4, "disagree": 0, "too_close_to_tell": 2}, "mean_difference": 0.312, "mean_absolute_difference_as_percent_of_the_mean_size": 11.2, "mean_absolute_difference_in_changes_between_members_as_percent_of_their_mean_size": 63.7}, "B2GP-PLYP-D3(BJ) against ωB97M-V": {"on_each_member's_sign": {"agree": 4, "disagree": 0}, "on_each_pair's_order": {"agree": 5, "disagree": 0, "too_close_to_tell": 1}, "mean_difference": 0.145, "mean_absolute_difference_as_percent_of_the_mean_size": 5.2, "mean_absolute_difference_in_changes_between_members_as_percent_of_their_mean_size": 22.7}, "CCSD(T) against ωB97M-V": {"on_each_member's_sign": {"agree": 4, "disagree": 0}, "on_each_pair's_order": {"agree": 5, "disagree": 0, "too_close_to_tell": 1}, "mean_difference": 0.205, "mean_absolute_difference_as_percent_of_the_mean_size": 7.3, "mean_absolute_difference_in_changes_between_members_as_percent_of_their_mean_size": 24.2}}}, {"quantity": "the threshold at 0 K of dissociative ionisation, in eV", "methods_and_checks": ["A threshold is the least energy that an electron has to bring for the parts at rest, with no barrier or resonance calculated, and a negative one means that the step gives out energy. Single points in PySCF, in a triple-zeta basis with diffuse functions (quadruple zeta for CCSD(T)), on ωB97X-D3(BJ) structures, with a shared spin–orbit shift and, unless the value is vertical, zero-point energy. A member may never have been made. Each ion has the lowest form that any start reached. Other isomers weren't searched for, and may lie lower. The check that follows covers only the members that are marked as within it. On 16 measured thresholds of dissociative ionisation (of halomethanes, three hydrides and three carbonyls), ωB97M-V is off by a mean of 0.25 eV (2.1%), which passes the limit of 3% that was set beforehand, as do its trends."], "members": [{"member": "e⁻ + Ti(OMe) → Ti⁺ + OCH3 + 2 e⁻", "note": "The methods disagree on the spin of Ti(OMe): the doublet is lower in ωB97M-V, by up to 0.06 eV. The relaxed Ti(OMe) is taken as the quartet in every method. ωB97M-V is 0.58 eV from CCSD(T) for this value, so the main value is unsure.", "ωB97M-V": 10.4, "PBE0-D3(BJ)": 10.54, "r²SCAN-D4": 10.64, "B2GP-PLYP-D3(BJ)": 10.66, "CCSD(T)": 10.97}, {"member": "e⁻ + Ti(OMe)2 → Ti(OMe)⁺ + OCH3 + 2 e⁻", "ωB97M-V": 10.92, "PBE0-D3(BJ)": 10.87, "r²SCAN-D4": 10.87, "B2GP-PLYP-D3(BJ)": 11.1, "CCSD(T)": 11.27}, {"member": "e⁻ + Ti(OMe)3 → Ti(OMe)2⁺ + OCH3 + 2 e⁻", "ωB97M-V": 10.89, "PBE0-D3(BJ)": 10.82, "r²SCAN-D4": 10.89, "B2GP-PLYP-D3(BJ)": 10.98, "CCSD(T)": 11.21}, {"member": "e⁻ + Ti(OMe)4 → Ti(OMe)3⁺ + OCH3 + 2 e⁻", "ωB97M-V": 10.58, "PBE0-D3(BJ)": 10.44, "r²SCAN-D4": 10.45, "B2GP-PLYP-D3(BJ)": 10.55, "CCSD(T)": 10.72}], "agreement": {"margin": 0.05, "all methods": {"on_each_member's_sign": {"agree": 4, "disagree": 0}, "on_each_pair's_order": {"agree": 4, "disagree": 1, "too_close_to_tell": 1}}, "PBE0-D3(BJ) against ωB97M-V": {"on_each_member's_sign": {"agree": 4, "disagree": 0}, "on_each_pair's_order": {"agree": 4, "disagree": 1, "too_close_to_tell": 1}, "mean_difference": -0.03, "mean_absolute_difference_as_percent_of_the_mean_size": 0.9, "mean_absolute_difference_in_changes_between_members_as_percent_of_their_mean_size": 46.0}, "r²SCAN-D4 against ωB97M-V": {"on_each_member's_sign": {"agree": 4, "disagree": 0}, "on_each_pair's_order": {"agree": 4, "disagree": 1, "too_close_to_tell": 1}, "mean_difference": 0.015, "mean_absolute_difference_as_percent_of_the_mean_size": 1.0, "mean_absolute_difference_in_changes_between_members_as_percent_of_their_mean_size": 62.0}, "B2GP-PLYP-D3(BJ) against ωB97M-V": {"on_each_member's_sign": {"agree": 4, "disagree": 0}, "on_each_pair's_order": {"agree": 4, "disagree": 1, "too_close_to_tell": 1}, "mean_difference": 0.125, "mean_absolute_difference_as_percent_of_the_mean_size": 1.3, "mean_absolute_difference_in_changes_between_members_as_percent_of_their_mean_size": 51.3}, "CCSD(T) against ωB97M-V": {"on_each_member's_sign": {"agree": 4, "disagree": 0}, "on_each_pair's_order": {"agree": 4, "disagree": 1, "too_close_to_tell": 1}, "mean_difference": 0.345, "mean_absolute_difference_as_percent_of_the_mean_size": 3.2, "mean_absolute_difference_in_changes_between_members_as_percent_of_their_mean_size": 70.6}}}, {"quantity": "the threshold at 0 K of dissociative attachment, with the electron on what remains, in eV", "methods_and_checks": ["A threshold is the least energy that an electron has to bring for the parts at rest, with no barrier or resonance calculated, and a negative one means that the step gives out energy. Single points in PySCF, in a triple-zeta basis with diffuse functions (quadruple zeta for CCSD(T)), on ωB97X-D3(BJ) structures, with a shared spin–orbit shift and, unless the value is vertical, zero-point energy. A member may never have been made. Each ion has the lowest form that any start reached. Other isomers weren't searched for, and may lie lower. Thresholds of attachment aren't checked against measurements."], "members": [{"member": "e⁻ + Ti(OMe) → Ti⁻ + OCH3", "note": "The methods disagree on the spin of Ti(OMe): the doublet is lower in ωB97M-V, by up to 0.06 eV. The relaxed Ti(OMe) is taken as the quartet in every method.", "ωB97M-V": 3.74, "PBE0-D3(BJ)": 3.74, "r²SCAN-D4": 3.7, "B2GP-PLYP-D3(BJ)": 3.96, "CCSD(T)": 3.99}, {"member": "e⁻ + Ti(OMe)2 → Ti(OMe)⁻ + OCH3", "ωB97M-V": 4.1, "PBE0-D3(BJ)": 4.16, "r²SCAN-D4": 4.27, "B2GP-PLYP-D3(BJ)": 4.42, "CCSD(T)": 4.39}, {"member": "e⁻ + Ti(OMe)3 → Ti(OMe)2⁻ + OCH3", "note": "In the reference determinant of B2GP-PLYP-D3(BJ), Ti(OMe)2⁻ is a mixture of spins (⟨S²⟩ is 1.08, against 0.75 for a pure doublet), which makes B2GP-PLYP-D3(BJ) less sure.", "ωB97M-V": 3.96, "PBE0-D3(BJ)": 4.05, "r²SCAN-D4": 4.21, "B2GP-PLYP-D3(BJ)": 4.25, "CCSD(T)": 4.26}, {"member": "e⁻ + Ti(OMe)4 → Ti(OMe)3⁻ + OCH3", "ωB97M-V": 3.75, "PBE0-D3(BJ)": 3.9, "r²SCAN-D4": 4.09, "B2GP-PLYP-D3(BJ)": 4.15, "CCSD(T)": 4.04}], "agreement": {"margin": 0.05, "all methods": {"on_each_member's_sign": {"agree": 4, "disagree": 0}, "on_each_pair's_order": {"agree": 5, "disagree": 0, "too_close_to_tell": 1}}, "PBE0-D3(BJ) against ωB97M-V": {"on_each_member's_sign": {"agree": 4, "disagree": 0}, "on_each_pair's_order": {"agree": 5, "disagree": 0, "too_close_to_tell": 1}, "mean_difference": 0.075, "mean_absolute_difference_as_percent_of_the_mean_size": 1.9, "mean_absolute_difference_in_changes_between_members_as_percent_of_their_mean_size": 37.2}, "r²SCAN-D4 against ωB97M-V": {"on_each_member's_sign": {"agree": 4, "disagree": 0}, "on_each_pair's_order": {"agree": 5, "disagree": 0, "too_close_to_tell": 1}, "mean_difference": 0.18, "mean_absolute_difference_as_percent_of_the_mean_size": 5.1, "mean_absolute_difference_in_changes_between_members_as_percent_of_their_mean_size": 94.6}, "B2GP-PLYP-D3(BJ) against ωB97M-V": {"on_each_member's_sign": {"agree": 4, "disagree": 0}, "on_each_pair's_order": {"agree": 5, "disagree": 0, "too_close_to_tell": 1}, "mean_difference": 0.308, "mean_absolute_difference_as_percent_of_the_mean_size": 7.9, "mean_absolute_difference_in_changes_between_members_as_percent_of_their_mean_size": 44.2}, "CCSD(T) against ωB97M-V": {"on_each_member's_sign": {"agree": 4, "disagree": 0}, "on_each_pair's_order": {"agree": 5, "disagree": 0, "too_close_to_tell": 1}, "mean_difference": 0.282, "mean_absolute_difference_as_percent_of_the_mean_size": 7.3, "mean_absolute_difference_in_changes_between_members_as_percent_of_their_mean_size": 11.6}}}]}